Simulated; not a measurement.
{"defect": "interstitial O", "place": "2.5 Å from the electrode's outer plane at interface 1", "stack": "monoclinic ZrO₂(010) between TiN(001) electrodes with 5.5 more O per nm²", "series": ["Interstitial O, in a stack of monoclinic ZrO₂(010) between TiN(001) electrodes with 5.5 more O per nm², by its depth", "Interstitial O at the interface, for monoclinic ZrO₂ between electrodes, by the electrode", "Interstitials at interface 1, in a stack of monoclinic ZrO₂(010) between TiN(001) electrodes with 5.5 more O per nm², by the element"], "model": "The clean cell has 300 atoms and an area of 108 Å², with sides of 10.7 and 10.8 Å. It repeats the electrode and the oxide with no vacuum, so it's a shorted capacitor with two interfaces, whose outer planes of metal are 22.0 Å apart. The electrode is 5 atomic planes of rock-salt TiN(001). It's strained by +3.3% and −2.3% in the plane, to fit the oxide, which has r²SCAN's lattice. The oxide has 6 O atoms beyond its formula for each interface. From interface 1 to 2, its planes of 8 cations have 14, 16, 16, 16, 16, 16, 16 and 14 O atoms before, between and after them. The learned potential PET-MAD annealed its faces from 2200 K, with springs that kept the electrode whole and the layers from mixing. r²SCAN took the lowest of 3 such stacks, tried 14 local disturbances on it (none of the last round lowered it by over 0.06 eV), and relaxed its atoms and period. It is one model, and a real interface has many structures.", "method": "Plane-wave PAW DFT, with waves that fade out about a cutoff of 510 eV and end at 561, a shifted 2×2×1 k-mesh and 0.2 eV of Gaussian smearing, extrapolated to none. The meta-GGA r²SCAN relaxed all the atoms. The screened hybrid HSE06, the meta-GGA LAK and the GGA PBEsol are single points on its structures. Each functional's last run had a search for lower electronic states, and a free spin unless a note says otherwise. A hybrid gives the oxide the widest gap of these, and is the least suited to the metal. The learned potential PET-MAD tried it in 14 voids of this region, and relaxed 28 more starts around the best. r²SCAN relaxed 5 of the resulting forms. Before r²SCAN's lowest form was chosen, another learned potential relaxed 64 distortions of the best so far, and r²SCAN relaxed 3 of the new forms that it gave. The lattice is the clean stack's. Every formation energy includes r²SCAN's step to a 4×4×1 mesh, which is −0.03 eV. The oxide's band edges are its bulk's in the same functional, lined up by the potential at its inner atoms. The cell is neutral, so any charge on the defect comes from the electrodes, whose Fermi level sets it. Every value is for this cell's 9.2 × 10¹³ defects per cm², with no correction to a lone defect. Inside the oxide that density favours smaller charges, lowers a positive defect's levels and raises a negative one's. No value has vibrations or temperature.", "known_errors": "Against 10 measured barriers for electrons, in stacks with stoichiometric interfaces, HSE06 was 1.34 eV off on average (42% of their size), mostly too low. That failed our check, as it did no better between like cases than predicting no change. Against 8 measured barriers for electrons, in stacks with oxidised interfaces, HSE06 was 0.80 eV off on average (25% of their size), mostly too low. That failed our check, as it did no better between like cases than predicting no change. A defect's shift of the barrier had the measured sign in 9 of 9 cases in HSE06, as a median over sites, though 7 of those medians were under 0.1 eV. No formation energy or size of a shift was checked. Where this model's barriers differ from a real gate's, a defect inside the oxide can take another charge there, and its energy differs by about its charge times that. In r²SCAN, doubling the cell's area (at one k-point) lowered the formation energies of charged defects inside the oxide by 0.07 to 0.21 eV in HfO₂ (four cases, averaging 3.5% of their mean size) and by 0.4 to 0.5 eV in SiO₂ (three, 23%). It moved two in amorphous Al₂O₃ by −0.1 and +0.7 eV, the second of which had rebuilt the small cell's glass, and two at an interface by up to 0.06 eV. A harder search, from other random starts, agreed within 0.02 eV in 22 of 23 sampled cases, and lowered one O vacancy in a glass by 1.4 eV (23%). Both used only PET-MAD. Further starts from another learned potential lowered 5 of 50 cases by over 0.1 eV, by a median of 0.4 eV (19%) and up to 4.8, and the method says whether this case had those. No search annealed, so a lower form can still be missed, above all in a glass.", "conventions": "A formation energy exchanges atoms with O₂ molecules. Edges and peaks count from the Fermi level, and the near atoms' places from the defect, with z rising through the oxide from interface 1 to 2. The barrier runs from the Fermi level to the oxide's conduction edge. The bands' shift fades towards a far electrode because the two are shorted. The barrier's shift follows that of the bands back to the nearer interface, and a positive one raises the electrode's effective work function. A peak is one in the density of Kohn–Sham states on the oxide's atoms near the defect, between −5 and +2.8 eV, and isn't a charge transition level. An orbital of both spins that lay wholly on those atoms would count as two states.", "formation_energy_eV": {"HSE06": -1.94, "LAK": -1.86, "r²SCAN": -1.93, "PBEsol": -1.66}, "electron_barrier_of_the_clean_interface_eV": {"HSE06": 1.68, "LAK": 1.42, "r²SCAN": 1.39, "PBEsol": 1.18}, "shift_of_that_barrier_eV": {"HSE06": 0.19, "LAK": 0.18, "r²SCAN": 0.18, "PBEsol": 0.17}, "agreement_of_the_functionals": {"formation_energy": "the same sign in all, with a spread of 0.28 eV, or 15% of its mean size", "shift_of_the_barrier": "the same sign in all, with a spread of 0.02 eV, or 11% of its mean size"}, "relaxed_structure": {"r²SCAN": {"bonds_angstrom": {"O301": {"Ti115": 1.75, "Zr132": 2.3, "Zr134": 2.38}}, "new_bonds_between_host_atoms_angstrom": {"Ti115–O121": 2.03, "Ti115–O294": 1.96, "Ti119–O128": 2.03, "Zr136–O294": 2.39}, "broken_bonds_angstrom": {"N83–Ti115": 3.55, "Ti103–O294": 3.44, "Ti115–N116": 3.29, "Ti115–N117": 3.16, "Zr131–O147": 2.83, "Zr133–O292": 3.32}, "largest_move_of_a_host_atom_angstrom": {"within 5 Å": 1.64, "beyond": 0.46}, "near_atoms_angstrom": {"O301": [0.0, 0.0, 0.0], "Ti115": [0.9, 0.65, -1.34], "Zr132": [-1.73, 1.46, 0.38], "Zr134": [1.54, -1.55, 0.93], "O148": [0.68, -0.34, 2.3], "O128": [-0.16, 2.36, -0.76], "O122": [-2.43, -0.32, -0.64], "O121": [2.3, -0.71, -0.8], "N98": [0.18, -0.87, -2.65], "O144": [-2.08, -0.05, 1.92], "O294": [2.24, 1.86, -0.56], "O140": [-0.45, 2.37, 1.78], "O126": [0.87, -2.84, -0.61], "Ti110": [-2.05, -0.37, -2.48], "O138": [0.07, -2.76, 1.74], "Zr154": [-0.87, -1.48, 3.04], "N117": [-1.73, 1.79, -2.66]}}}, "other_minima_without_the_electronic_search": {"r²SCAN": [{"eV_higher": 0.21, "bonded_to": "two Ti and one Zr"}, {"eV_higher": 0.45, "bonded_to": "two Zr and one Ti"}, {"eV_higher": 0.65, "bonded_to": "two Ti and one Zr"}, {"eV_higher": 0.7, "bonded_to": "two Ti and one Zr"}]}, "electrons": {"HSE06": {"oxide_edges_nearest_the_defect_in_the_clean_stack_eV": {"valence": -3.53, "conduction": 1.68}, "those_edges_as_the_layer_of_defects_shifts_them_eV": {"valence": -3.4, "conduction": 1.81}, "peaks_that_it_adds_in_that_gap": "none found", "bader_electrons_gained_by_the_electrode": -0.93, "bader_charges": {"O301": -1.15, "Ti115": 2.27, "Zr132": 2.72, "Zr134": 2.71}, "their_changes_from_the_clean_stack": {"Ti115": 0.15, "Zr132": 0.02, "Zr134": 0.02}, "spin_on_the_near_atoms_muB": 0.0, "shift_of_the_oxide's_bands_eV_by_distance_from_that_interface": {"5 Å": 0.13, "8 Å": 0.13, "11 Å": 0.1, "14 Å": 0.07, "18 Å": 0.03}}, "LAK": {"oxide_edges_nearest_the_defect_in_the_clean_stack_eV": {"valence": -2.86, "conduction": 1.43}, "those_edges_as_the_layer_of_defects_shifts_them_eV": {"valence": -2.73, "conduction": 1.56}, "peaks_that_it_adds_in_that_gap": "none found", "bader_electrons_gained_by_the_electrode": -0.92, "bader_charges": {"O301": -1.15, "Ti115": 2.25, "Zr132": 2.71, "Zr134": 2.7}, "their_changes_from_the_clean_stack": {"Ti115": 0.13, "Zr132": 0.02, "Zr134": 0.03}, "spin_on_the_near_atoms_muB": 0.0, "shift_of_the_oxide's_bands_eV_by_distance_from_that_interface": {"5 Å": 0.13, "8 Å": 0.12, "11 Å": 0.1, "14 Å": 0.07, "18 Å": 0.03}}, "r²SCAN": {"oxide_edges_nearest_the_defect_in_the_clean_stack_eV": {"valence": -2.76, "conduction": 1.4}, "those_edges_as_the_layer_of_defects_shifts_them_eV": {"valence": -2.62, "conduction": 1.53}, "peaks_that_it_adds_in_that_gap": "none found", "bader_electrons_gained_by_the_electrode": -0.9, "bader_charges": {"O301": -1.12, "Ti115": 2.2, "Zr132": 2.67, "Zr134": 2.66}, "their_changes_from_the_clean_stack": {"Ti115": 0.14, "Zr132": 0.02, "Zr134": 0.02}, "spin_on_the_near_atoms_muB": 0.0, "shift_of_the_oxide's_bands_eV_by_distance_from_that_interface": {"5 Å": 0.13, "8 Å": 0.13, "11 Å": 0.1, "14 Å": 0.07, "18 Å": 0.03}}, "PBEsol": {"oxide_edges_nearest_the_defect_in_the_clean_stack_eV": {"valence": -2.41, "conduction": 1.19}, "those_edges_as_the_layer_of_defects_shifts_them_eV": {"valence": -2.28, "conduction": 1.31}, "peaks_that_it_adds_in_that_gap": "none found", "bader_electrons_gained_by_the_electrode": -0.86, "bader_charges": {"O301": -1.07, "Ti115": 2.09, "Zr132": 2.56, "Zr134": 2.55}, "their_changes_from_the_clean_stack": {"Ti115": 0.15, "Zr132": 0.02, "Zr134": 0.02}, "spin_on_the_near_atoms_muB": 0.0, "shift_of_the_oxide's_bands_eV_by_distance_from_that_interface": {"5 Å": 0.13, "8 Å": 0.12, "11 Å": 0.09, "14 Å": 0.06, "18 Å": 0.03}}}, "run_times": ["survey of an interstitial's places with the learned potential PET-MAD (301 atoms): 309 s on 16 vCPUs (AMD EPYC).", "search of the defect's forms with the learned potential PET-MAD (301 atoms): 428 s on 16 vCPUs (AMD EPYC).", "relaxation with r²SCAN, 10 runs (300 to 301 atoms): 106 to 710 s each on 16 vCPUs (AMD EPYC, Intel Xeon).", "single point with r²SCAN, 4 runs (300 to 301 atoms): 220 to 942 s each on 32 vCPUs (AMD EPYC, Intel Xeon).", "relaxations with a learned potential, and not DFT (301 atoms): 16 s on one shared H100.", "single point with HSE06, 2 runs (300 to 301 atoms): 222 to 459 s each on one H200.", "single point with LAK, 2 runs (300 to 301 atoms): 577 to 1,087 s each on 32 vCPUs (AMD EPYC).", "single point with PBEsol, 2 runs (300 to 301 atoms): 418 to 937 s each on 32 vCPUs (AMD EPYC)."]}